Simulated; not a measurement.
{"formula": "ScHfFeCu", "space_group": "P4mm", "property": "orbital make-up of the electronic states", "method": {"name": "r²SCAN, with Löwdin's projections of the states", "program": "our DFT code", "known_error": "In our tests on 61 crystals, our DFT code and VASP agreed within 0.05 eV on a centre and 1 point on a share nine times in ten, but another choice of orbitals often changes a share by 10 to 60% of itself, and typically moves a centre by 0.1 eV, or by 0.3 for an early metal's d and 0.7 for a metal's p."}, "notes": ["Our DFT code projects the states on free atoms' orbitals, made orthogonal by Löwdin's method, and our own script averages over energy, so counts and shares are approximate.", "A shell's centre is the mean energy of the middle 80% of its filled states, over all its element's atoms, and its marks are the means around their 10% and 90% points. Its count includes its share of the bonds, so a formally empty shell has one too.", "Energies are from the Fermi level, and states are counted down to −12 eV, or −17 for Sc 3d and Hf 5d. A shell may have gaps between its marks, so its centre is a mean and needn't be a level. Weight in a distant band can pull a mark far out, and the centre too.", "Densities of states are of both spins, and are converged to about 5%, except beside narrow peaks and in dips. Those at the Fermi level are averaged over about 0.1 eV, so beside a steep edge they take in its tail.", "The rest of the states lies in shells that aren't named, such as most elements' outer s, or in no orbital, as between the atoms. Most metals' empty p shells aren't projected on, so their neighbours' counts and shares take in part of that weight.", "The d shell of Sc is wide enough to take in part of the neighbours' states, so its weight in the filled states and at the Fermi level can be too high.", "These states are calculated without spin–orbit coupling, which would split Hf 5d.", "The remaining notes are on the crystal's structure and ground state.", "r²SCAN puts the magnetic metals Cr, Fe and Co too low in energy beside many of their compounds, so one that has been made can seem unstable, most of all where that element is among its competing phases.", "r²SCAN can give a metal moments that are too large, or that the real one lacks, and can choose the wrong order."], "values": {"filled_shells": {"Sc 3d": {"electrons_per_atom": 1.9, "centre_eV": -1.74, "lower_mark_eV": -3.9, "upper_mark_eV": -0.3}, "Hf 5d": {"electrons_per_atom": 3.2, "centre_eV": -2.32, "lower_mark_eV": -4.3, "upper_mark_eV": -0.5}, "Fe 3d": {"electrons_per_atom": 7.0, "centre_eV": -1.55, "lower_mark_eV": -2.9, "upper_mark_eV": -0.5}, "Cu 3d": {"electrons_per_atom": 9.7, "centre_eV": -3.46, "lower_mark_eV": -4.0, "upper_mark_eV": -2.6}}, "states_at_the_fermi_level_per_eV_per_atom": 0.7, "mean_states_per_eV_per_atom_in_ranges_from_the_fermi_level": {"−1.5 to 0 eV": 1.02, "−0.3 to 0 eV": 0.79, "0 to 0.3 eV": 0.73, "0 to 1.5 eV": 0.7}, "shares_at_the_fermi_level_percent": {"Sc 3d": 24, "Fe 3d": 23, "Hf 5d": 22, "Cu 3d": 5, "the rest": 26}, "states_at_the_fermi_level_per_eV_per_atom_of_its_element": {"Sc 3d": 0.67, "Hf 5d": 0.63, "Fe 3d": 0.64, "Cu 3d": 0.14}}, "structure": {"cell": {"a": 3.201, "c": 6.388}, "sites": [["Sc", "1a", 0, 0, 0], ["Hf", "1a", 0, 0, 0.4751], ["Fe", "1b", 0.5, 0.5, 0.2556], ["Cu", "1b", 0.5, 0.5, 0.7323]], "relaxed_in": "r²SCAN", "starting_structure": "a calculated one from the Alexandria database"}, "ground_state": {"method": "r²SCAN", "program": "our DFT code", "energy_above_hull_meV_per_atom": 103, "magnetic_order": "ferromagnetic"}, "notes_on_the_results": {"notes": ["Within 1.5 eV of the Fermi level the density of states, per eV and atom and averaged over about 0.1 eV, is highest (1.62) at the lower end of that range. Within 1.5 eV of the Fermi level it is lowest (0.53) at +1.10 eV."]}, "run_times": {"this_property": ["Our DFT code, r²SCAN single point with density of states (4 atoms, 726 k-points, 4,400-point k-mesh for the density of states, spin-polarised): 91 s on 4 vCPUs (AMD EPYC)."]}}